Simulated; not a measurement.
{"step": "CH2C* → CH2* + C*", "face": "tetragonal MoSi₂(110)", "about": "Part of a network of reactions for the thermal atomic layer deposition of MoSi2 on itself. The slab was cut from the crystal at rev-vdW-DF2's lattice (a = 3.215, c = 7.867 Å), and is 6.8 Å thick, with its lowest 50% of atoms held and Mo and Si outermost. In rev-vdW-DF2 its surface energy is 8% above that of the lowest face that was tried, (112), at chemical potentials midway between those of the film's equilibria with its two neighbouring solids. In rev-vdW-DF2's tests of this slab with Cl, CO and an adatom, a finer k-mesh than the energies' moved an energy of adsorption by up to 0.005 eV (0.2%), a wider cell (where the site was the same) by 0.007 eV (0.3%), and more held layers by 0.04 eV (2.1%), where the percentages are of those energies' mean size. The film is taken to be this form of the crystal, though it may grow in another, or be amorphous.", "method": "Plane-wave PAW DFT in our DFT code. rev-vdW-DF2 made the structures and vibrations, from starts that learned potentials proposed, and r²SCAN+rVV10, optB88-vdW and RPBE are single points on those structures. optB88-vdW is close kin to rev-vdW-DF2, so their agreement shows little, and RPBE has no dispersion, so it binds large fragments too weakly. A star marks what is adsorbed. Each fragment is alone in its cell on a clean face, where a film that grows is crowded and rough. Energies are electronic, with no zero-point energy unless they say so. The slab is Mo28Si56, with its lowest 42 atoms held, in a cell of 1.25 nm² by 22.5 Å, with a dipole correction. Its k-mesh is 2×2 shifted for structures and 3×3 for energies, which are extrapolated from a Gaussian smearing of 0.2 eV. Each energy had a search for lower electronic states. rev-vdW-DF2's also tested for a magnet, and the other methods have spin only where it found one. Wavenumbers are with the slab held still, so by the reduced mass the stretch of a bond to one of its atoms is too low, by up to about half where that atom is much the lighter. Reactants and products are each at their lowest found, and apart, from runs that aren't among those timed here. Atoms count as bonded within 1.22 times the sum of their covalent radii plus 0.1 Å, and hollows of different stacking aren't told apart.", "search": "The learned potential PET-MAD began 18 scans and 40 guesses with the bonds half made, and refined the lowest, which it also tried at 24 other places. Another learned potential climbed from 32 copies of the lowest tops. DFT tried 3 of the lowest paths, and a lower one may exist. Moves between sites and conformers are taken to be faster than the step. One calculator jumped between all these structures, which is the likely cause of any warning on its trajectory's energy.", "known_errors": ["Against 15 barriers of small molecules on Ru, Rh, Ir and NiAl, derived from measurements (three are those of functionals that match molecular beams, one of them RPBE), the mean absolute error was 0.41 eV (46% of the mean size) in rev-vdW-DF2, 0.50 (55%) in r²SCAN+rVV10, 0.35 (39%) in optB88-vdW and 0.16 (18%) in RPBE. On average rev-vdW-DF2 put the 7 from the gas 0.56 eV (77%) too low, the 5 splittings on the surface 0.29 eV (31%) too low and the 3 recombinations 0.28 eV (22%) too high. In rev-vdW-DF2, 29 differences between them of over 0.2 eV (0.87 on average) were 58% off, and 86% had the right sign. So rev-vdW-DF2 missed our pass mark (0.2 eV and 25%, with differences under 50% off and 85% right in sign). RPBE met it. Trends between faces are barely tested. No measured case had a halogen, a precursor or a large ligand, or was on Mo or a silicide.", "A random 162 steps were searched again on PET-MAD alone, about three times as hard and from another seed. In rev-vdW-DF2 its top was over 0.1 eV lower (about 14% of a typical barrier) in 24, and that much higher in 11. Only 10 of the lower ones were converged saddles that lead to the products, and those were at most 0.5 eV lower.", "As a test of the program alone, VASP made r²SCAN+rVV10 single points on the same structures for 1099 steps of smaller fragments without spin. Its barriers differed from our DFT code's by a mean 0.004 eV (0.6% of their mean size), and by at most 0.03."], "outcome": "The top is a saddle that was converged on DFT's forces, with a negative curvature along its mode. DFT relaxations from its two sides gave the structures before and after it. Those could stop at 0.05 eV/Å, so either may be a shelf and no true minimum.", "top_above_the_reactants_eV": {"rev-vdW-DF2": 1.87, "r²SCAN+rVV10": 1.93, "optB88-vdW": 1.88, "RPBE": 1.96, "range": "0.09 eV, 5% of their mean size (0.06 eV without RPBE)"}, "reaction_energy_eV": {"rev-vdW-DF2": 0.48, "r²SCAN+rVV10": 0.34, "optB88-vdW": 0.5, "RPBE": 0.62, "range": "0.28 eV, 58% of their mean size (0.16 eV without RPBE)", "signs": "agree"}, "rates": {"about": "By transition-state theory, at kT/h over the highest in free energy of the top and the two sides, with no tunnelling, diffusion or count of equivalent paths. Where two fragments meet, a constant is per site, and is to be multiplied by both coverages. The adsorbate's atoms vibrate harmonically on a rigid slab, with imaginary modes and those under 50 cm⁻¹ raised to that, which understates the entropy of what is loosely bound.", "°C": [200, 300, 400], "forward": {"rev-vdW-DF2_zero_point_change_to_the_top_eV": -0.09, "rev-vdW-DF2_prefactor_over_the_top_at_300_°C_per_s": "6.3e+12", "log10_rate_constant_per_s": {"rev-vdW-DF2": [-6.2, -2.9, -0.5], "r²SCAN+rVV10": [-6.9, -3.4, -1.0], "optB88-vdW": [-6.3, -3.0, -0.6], "RPBE": [-7.2, -3.6, -1.2], "range": [1.0, 0.7, 0.7], "range_without_RPBE": [0.7, 0.5, 0.5]}}, "backward": {"rev-vdW-DF2_zero_point_change_to_the_top_eV": 0.02, "rev-vdW-DF2_prefactor_over_the_top_at_300_°C_per_s": "6.9e+12", "log10_rate_constant_per_s": {"rev-vdW-DF2": [-2.1, 0.5, 2.4], "r²SCAN+rVV10": [-4.3, -1.3, 0.9], "optB88-vdW": [-2.0, 0.6, 2.4], "RPBE": [-1.6, 1.0, 2.8], "range": [2.7, 2.3, 1.9], "range_without_RPBE": [2.3, 1.9, 1.5]}}}, "in_rev-vdW-DF2": {"apart": {"CH2C*": "C to 1 Mo and 2 Si; C to 1 Mo", "CH2*": "C to 1 Mo and 2 Si; H to 1 Mo", "C*": "C to 2 Mo and 2 Si"}, "along_the_path": {"before": {"eV_against_the_top_on_the_structures_mesh": -1.79, "parting_C1–C2_Å": 1.44, "bonded": "C to 2 Mo and 2 Si; C to 1 Mo"}, "top": {"eV_against_the_top_on_the_structures_mesh": 0.0, "parting_C1–C2_Å": 1.96, "bonded": "C to 1 Mo and 2 Si; C to 1 Mo and 1 Si"}, "after": {"eV_against_the_top_on_the_structures_mesh": -0.97, "parting_C1–C2_Å": 3.04, "bonded": "C to 2 Mo and 2 Si; C to 1 Mo and 1 Si"}}, "at_the_top": {"bonds_to_the_slab_Å": {"C1–Si(s)": [1.84, 1.94], "C1–Mo(s)": [2.08], "C2–Si(s)": [1.95], "C2–Mo(s)": [2.3]}, "own_bonds_Å": {"C2–H3": 1.11, "C2–H4": 1.1}, "bader_charge_e": -2.31, "bader_charges_e": {"C1": -1.61, "C2": -0.81, "H3": 0.04, "H4": 0.08}, "work_function_eV": {"clean": 4.45, "with_it": 4.41}, "d_band_centre_of_the_bonded_atoms_when_clean_eV": -0.11, "largest_move_of_a_slab_atom_Å": 0.32, "wavenumbers_cm-1": "379i 297 314 489 511 560 674 792 847 1319 2904 3030", "structure_Å": "C1 0.00 0.00 1.03; C2 -1.84 0.07 1.68; H3 -2.27 0.93 2.23; H4 -1.48 -0.65 2.42; Si(s) -0.24 -1.48 -0.03; Si(s) 1.54 0.85 0.20; Mo(s) -1.11 1.35 -0.08; Si(s) -2.86 -0.76 0.25"}}, "run_times": ["a search for a fragment's poses with the learned potential PET-MAD (88 atoms): 157 s on 16 vCPUs (Intel Xeon).", "a search for a step's saddles with the learned potential PET-MAD (88 atoms): 1,714 s on 16 vCPUs (Intel Xeon).", "rev-vdW-DF2 search for a saddle and its ends in our DFT code, with the learned potential PET-MAD choosing the steps, 2 runs (88 atoms): 350 to 1,547 s each on 16 vCPUs (AMD EPYC, Intel Xeon).", "rev-vdW-DF2 relaxation of a slab in our DFT code (84 atoms): 23 s on 16 vCPUs (AMD EPYC).", "rev-vdW-DF2 single point on a slab in our DFT code, with a search for lower electronic states, 3 runs (84 to 88 atoms): 35 to 324 s each on 16 vCPUs (AMD EPYC, Intel Xeon).", "r²SCAN+rVV10 single point on a slab in our DFT code, with a search for lower electronic states, 2 runs (84 to 88 atoms): 202 to 251 s each on 16 vCPUs (Intel Xeon).", "optB88-vdW single point on a slab in our DFT code, with a search for lower electronic states, 2 runs (84 to 88 atoms): 63 to 77 s each on 16 vCPUs (AMD EPYC, Intel Xeon).", "RPBE single point on a slab in our DFT code, with a search for lower electronic states, 2 runs (84 to 88 atoms): 62 to 101 s each on 16 vCPUs (Intel Xeon).", "searches for saddles and their ends with a learned potential, and not DFT (88 atoms): 20 s on one shared H100.", "rev-vdW-DF2 force constants of an adsorbate by finite differences in our DFT code (88 atoms): 663 s on 16 vCPUs (Intel Xeon)."]}